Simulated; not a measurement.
{"film": "amorphous In–Zn oxide (In:Zn = 1:2)", "defect": "one added H", "method": "Plane-wave PAW DFT in VASP 6.6.1, with the potentials In_d, Ga_d_GW, Zn, O and H, at 450 eV, in a periodic amorphous cell of about 72 metal atoms, made self-consistent at the one k-point (¼, ¼, ¼). Each run begins with a rough one in PBEsol, which in a charged cell gives a BRMIX warning, as it starts from neutral atoms. Every run is a single point at a structure that r²SCAN relaxed in our DFT code, in a cell that a learned potential had quenched. A defect's structure is a minimum from a search about one site. It needn't be the lowest there, nor its charge the stable one. The cell has one defect for about 100 O, and a uniform background cancels any charge. Its O are matched to the perfect film's by the least movement, which also names any vacant site, and a distance from the defect is from the nearest of that site and its H. The O K edge is the absorption of X-rays by one O's 1s electron, in the dipole approximation, as the mean of three polarisations. The cell is made self-consistent, without spin, with a whole 1s electron or half of one taken from that O and from the cell, in the meta-GGA r²SCAN or LAK. With that density held, the empty levels are found at four special k-points. A line's energy is its level, plus the cost in total energy of the whole hole in the same functional, plus one constant for each method, which puts crystalline ZnO's highest peak at 537.6 eV, the median of seven published spectra, which span 1.1 eV. Lines are Gaussians, 1 eV wide at half height, and there are no vibrations or excitations of a second electron. Everything is for 528 to 548 eV. The edge is where the cross-section first reaches 0.25 Mb, the mean energy is weighted by it, and a peak is a maximum that stands out by 3% of the highest. An initial-state shift is the depth of r²SCAN's 1s level with no hole, less the mean in the perfect cell. For that, the levels of the half of the atoms that lie furthest from the defect are aligned with the perfect cell's. The O is the hydroxyl's, or at a vacancy the one within 4 Å whose level the vacancy changes most, up or down. It's compared with the O at the same site of the perfect film. A film's spectrum would be the mean over all its O. The initial-state shifts aren't corrected for the charged defect's periodic images or background. In, Ga and Zn count as bonded to O within 2.65, 2.35 and 2.5 Å, and to H within 2.45, 2.2 and 2.25, and H to O within 1.3.", "film's_making": "The film is modelled by 7 cubic, periodic and stoichiometric cells of 156 atoms, with no surface and no hydrogen of their own. A learned potential cooled each from a melt, at 10 K/ps from 1,900 to 700 K, at no pressure. 1 more of this film's cells was dropped for beginning to crystallise. r²SCAN relaxed the cells to zero pressure, though a cube keeps a shear stress of about 1 GPa, and aged them: it put a vacancy (neutral, and +2) or a proton at each O, or a hydride beside each metal atom, relaxed, undid that and relaxed again, and kept any form that was over 0.04 eV lower with no O–O or metal–metal bond. A wider search can still find lower ones. A sputtered or ALD film isn't made so, and its structure may differ.", "known_errors": "At three sites in r²SCAN with a whole hole, a 3×3×3 mesh in place of the four k-points changed the cross-section by 1% on average, and moved the edge and peaks by at most 0.1 eV, though a faint peak can come or go. No larger cell was tried, and no second code has repeated a spectrum.", "lab_check": "Six measured peaks of crystalline β-Ga₂O₃, In₂O₃ and Mg(OH)₂ were compared with our nearest ones. On the scale that we had fixed beforehand, from the highest peaks of ZnO and MgO, r²SCAN's with a whole hole were 1.0 eV off on average, or 30% of the peaks' spacing, which misses our bar of 15%. That matched different peaks of MgO, so after seeing the spectra we set the scale here on ZnO alone. On it the miss is 0.5 eV (15%) with a whole hole in either functional, which is no fresh test. Half a hole does as well on the oxides, but gives no separate first peak in the hydroxide. The heights weren't checked, and we found no measured spectrum of a film like these or of a defect.", "series": "O K edges: added H atoms in amorphous In–Zn oxide (In:Zn = 1:2)", "cell": {"name": "cell 4, site 146", "atoms_with_no_defect": "In24 Zn48 O84", "side_Å": 12.48, "film's_density_g/cm³": 6.17}, "charge": "+1", "hydrogen_is": "a hydroxyl", "atoms_within_4_Å_of_the_defect_or_described_below,_by_their_numbers_in_this_cell,_xyz_in_Å": "H 156: 0.00 0.00 0.00; O 154: -0.87 0.46 0.03; O 142: 1.66 -0.80 -0.42; Zn 41: -1.85 -0.69 -1.44; Zn 27: 2.23 1.03 0.00; Zn 60: -0.52 2.53 0.36; In 13: -2.13 -0.72 1.58; O 146: -0.39 -1.38 2.37; O 127: 1.96 0.54 1.93; Zn 51: 1.20 -2.58 -0.97; O 77: -0.73 -2.57 -1.44; O 126: 1.37 2.71 -0.25; In 17: 2.60 -1.44 1.40; Zn 66: 0.62 -0.06 3.24; O 116: -2.93 -1.68 -0.08; O 72: -0.46 2.04 -2.83; O 75: -1.37 -0.89 -3.40; O 82: -2.91 1.15 2.16; Zn 52: -2.34 2.31 -2.09; Zn 35: -0.02 0.35 -3.90; Zn 24: 0.95 3.18 -2.11; O 98: -3.35 0.63 -2.01; O 130: -2.19 3.30 -0.30", "O": "atom 154", "is": "a hydroxyl's O", "neighbours_(and_how_many_O_each_metal_has)": "Zn at 2.11 Å (5 O), Zn at 2.13 Å (4 O), In at 2.32 Å (5 O); H at 0.989 Å", "from_the_defect_Å": 0.99, "in_the_perfect_film": "Zn at 2.01 Å (4 O), Zn at 2.04 Å (5 O), Zn at 2.09 Å (4 O), In at 2.21 Å (5 O)", "moved_from_there_Å": 0.13, "initial-state_shift_in_r²SCAN_eV": 0.72, "of_which_the_change_from_the_perfect_film_eV": 0.85, "absorption_in_the_perfect_film": {"cross-section_in_Mb_at_every_0.5_eV_from_528_eV": {"r²SCAN, whole hole": "0.00 0.00 0.00 0.00 0.01 0.03 0.10 0.21 0.34 0.51 0.71 0.91 1.03 0.99 0.83 0.76 0.85 0.91 0.97 1.10 1.00 0.74 0.56 0.41 0.32 0.32 0.35 0.39 0.37 0.32 0.28 0.27 0.27 0.28 0.30 0.33 0.33 0.32 0.34 0.38 0.41", "r²SCAN, half a hole": "0.00 0.00 0.00 0.01 0.03 0.09 0.17 0.26 0.37 0.50 0.65 0.83 0.96 0.93 0.83 0.92 1.06 1.04 1.12 1.32 1.31 1.14 0.83 0.57 0.48 0.45 0.48 0.48 0.45 0.38 0.35 0.34 0.33 0.34 0.37 0.37 0.36 0.36 0.39 0.43 0.44", "LAK, whole hole": "0.00 0.00 0.00 0.00 0.01 0.03 0.11 0.22 0.35 0.53 0.73 0.92 1.02 0.96 0.80 0.75 0.86 0.90 0.94 1.05 0.94 0.69 0.53 0.39 0.30 0.30 0.34 0.37 0.36 0.31 0.27 0.26 0.27 0.27 0.30 0.32 0.32 0.32 0.34 0.38 0.41"}, "peaks_in_eV_(and_Mb)": {"r²SCAN, whole hole": "534.1 (1.03), 537.6 (1.10), 541.6 (0.39)", "r²SCAN, half a hole": "534.1 (0.97), 537.7 (1.34)", "LAK, whole hole": "534.0 (1.02), 537.5 (1.06), 541.6 (0.37)"}, "edge_eV": {"r²SCAN, whole hole": 531.66, "r²SCAN, half a hole": 531.45, "LAK, whole hole": 531.62}, "mean_energy_eV": {"r²SCAN, whole hole": 538.11, "r²SCAN, half a hole": 538.32, "LAK, whole hole": 538.07}}, "absorption_with_the_defect": {"cross-section_in_Mb_at_every_0.5_eV_from_528_eV": {"r²SCAN, whole hole": "0.00 0.00 0.00 0.00 0.00 0.00 0.00 0.00 0.02 0.07 0.16 0.28 0.45 0.66 0.83 0.92 0.96 1.01 1.16 1.37 1.41 1.45 1.39 0.98 0.62 0.45 0.34 0.30 0.32 0.35 0.37 0.36 0.35 0.34 0.32 0.33 0.35 0.34 0.37 0.36 0.34", "r²SCAN, half a hole": "0.00 0.00 0.00 0.00 0.00 0.00 0.00 0.02 0.06 0.12 0.19 0.28 0.41 0.53 0.63 0.72 0.78 0.78 0.89 1.00 0.99 1.30 1.85 1.82 1.34 0.90 0.61 0.51 0.49 0.50 0.48 0.47 0.45 0.42 0.42 0.44 0.43 0.44 0.44 0.40 0.39", "LAK, whole hole": "0.00 0.00 0.00 0.00 0.00 0.00 0.00 0.00 0.02 0.06 0.15 0.26 0.42 0.65 0.84 0.95 0.99 1.03 1.19 1.39 1.40 1.33 1.30 1.00 0.64 0.46 0.35 0.29 0.30 0.33 0.36 0.36 0.35 0.34 0.32 0.32 0.34 0.34 0.36 0.36 0.34"}, "peaks_in_eV_(and_Mb)": {"r²SCAN, whole hole": "538.7 (1.47), 543.0 (0.38)", "r²SCAN, half a hole": "539.2 (1.93)", "LAK, whole hole": "537.7 (1.43), 543.2 (0.36)"}, "edge_eV": {"r²SCAN, whole hole": 533.38, "r²SCAN, half a hole": 533.34, "LAK, whole hole": 533.46}, "mean_energy_eV": {"r²SCAN, whole hole": 539.11, "r²SCAN, half a hole": 539.74, "LAK, whole hole": 539.1}}, "change_from_the_perfect_film_eV": {"edge": {"r²SCAN, whole hole": 1.72, "r²SCAN, half a hole": 1.89, "LAK, whole hole": 1.83}, "mean energy": {"r²SCAN, whole hole": 1.0, "r²SCAN, half a hole": 1.42, "LAK, whole hole": 1.03}}, "run_times": ["r²SCAN ground state, with core levels and field gradients, in VASP, 2 runs (156 to 157 atoms): 591 to 675 s each on 16 vCPUs (AMD EPYC).", "r²SCAN single point with a core hole, and its absorption at that density, in VASP, 2 runs (156 to 157 atoms): 1,344 to 2,171 s each on 16 vCPUs (AMD EPYC, Intel Xeon).", "r²SCAN single point with half a core hole, and its absorption at that density, in VASP, 2 runs (156 to 157 atoms): 1,695 to 2,007 s each on 16 vCPUs (Intel Xeon).", "LAK single point with a core hole, and its absorption at that density, in VASP, 2 runs (156 to 157 atoms): 1,425 to 1,429 s each on 16 vCPUs (Intel Xeon).", "LAK ground state, with core levels and field gradients, in VASP, 2 runs (156 to 157 atoms): 681 to 738 s each on 16 vCPUs (AMD EPYC)."]}